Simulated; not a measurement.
{"formula": "XeF4", "space_group": "P2_1/c", "property": "refractive index and optical absorption", "method": {"name": "r²SCAN+rVV10 by independent particles, moved to HSE06's gap, without excitons, local fields, phonons or spin–orbit coupling", "program": "dft", "known_error": "In our tests on three crystals of molecules or rare-gas atoms the refractive index was 6 to 9% too high, partly because their relaxed cells are denser than the measured ones."}, "notes": ["Local fields, which are strong in a molecule or a molecular ion, would lower the index most along its bonds, and can halve the birefringence. If p, d or f levels of Xe form a band edge, spin–orbit coupling mixes them, which can brighten a weak or forbidden transition, though not one that parity forbids, and can shrink the spread between polarisations.", "The onsets rest on HSE06's gap, which is too narrow in such crystals, and leave out excitons, which lower a real edge and so take back much of that error, or reverse it. In our two tests, that gap lay 0.3 and 0.4 eV above the measured edge of absorption.", "The remaining notes are on the crystal's structure and ground state.", "In a crystal of molecules, the gap in r²SCAN+rVV10 was typically 35 to 45% narrower than by G₀W₀ in our tests.", "With spin–orbit coupling a gap in r²SCAN+rVV10 is usually too narrow, so it needn't be nearer the real one than the gap without."], "caution": "Some of these results are doubtful; see the notes after them.", "structure": {"cell": {"a": 4.736, "b": 5.717, "c": 6.767, "beta": 121.34}, "sites": [["Xe", "2a", 0, 0, 0], ["F", "4e", 0.0575, 0.0217, 0.3087], ["F", "4e", 0.4246, 0.6646, 0.6361]], "relaxed_in": "r²SCAN+rVV10", "starting_structure": "a calculated one from the Materials Project"}, "values": {"refractive_index_at_long_wavelengths": 1.76, "electronic_permittivity": 3.1, "refractive_index_at_589_nm": 1.8, "refractive_index_at_589_nm_by_polarisation": {"along b": 1.56, "at 16° from a": 1.85, "at 15° from c": 1.96}, "birefringence_at_long_wavelengths": 0.369, "birefringence_at_589_nm": 0.398, "abbe_number": 28, "onset_of_direct_absorption_at_1_per_μm_eV": 5.18, "onset_above_band_gap_eV": 0.28, "onset_of_direct_absorption_at_10_per_μm_eV": 5.5, "direct_absorption_at_589_nm_per_μm": 0, "efficiency_of_an_ideal_solar_cell_0.5_μm_thick_by_direct_absorption_percent": 0.0}, "ground_state": {"method": "r²SCAN+rVV10", "program": "dft", "energy_above_hull_meV_per_atom": 0, "magnetic_order": "none"}, "notes_on_the_results": {"notes": ["Every transition is moved up by 1.27 eV, which makes the least direct gap 5.00 eV, as in HSE06. The band gap in HSE06 is 4.91 eV, and without phonons nothing is absorbed between the two.", "The transition across r²SCAN+rVV10's least direct gap, at Γ, is forbidden or nearly so: its Kane energy 2|p|²/m is under 0.01 eV. The first transition at that point whose mean Kane energy is 1 eV or more lies 1.17 eV higher.", "Some polarisation reaches 1 per μm at 5.14 eV, and at 5.27 eV all of them do, a spread of 0.13 eV. The first polarisation lies along b and the last at 4° from a, 90° apart.", "Up to 12 eV, the mean ε₂, smoothed by 0.1 eV, has peaks of 0.84 at 5.6 eV, 9.8 at 6.5 eV and 7.3 at 8.9 eV.", "Spin–orbit coupling, which is left out, narrows the least direct gap by 0.08 eV, and may move the onsets by as much."]}, "run_times": {"this_property": ["HSE06 single point with band energies (10 atoms, 36 k-points, bands at 8 k-points): 10 s on 16 vCPUs (AMD EPYC).", "r²SCAN+rVV10 single point with independent-particle optics (10 atoms, 120 k-points, 60-point k-mesh for the optics, 69 bands, k·p interpolation between the k-points): 24 s on 4 vCPUs (AMD EPYC).", "r²SCAN+rVV10 single point with independent-particle optics (10 atoms, 120 k-points, 1 k-point for the optics, 19 empty bands): 19 s on 4 vCPUs (AMD EPYC).", "Together these used 5.5 vCPU-minutes."]}}